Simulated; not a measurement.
{"formula": "LaRu2Si2", "space_group": "I4/mmm", "property": "surface energy and work function", "of": {"face": "(1 0 1)", "termination": "half a plane of La, with Ru at 0.97 Å beneath it as cut"}, "method": {"name": "r²SCAN on a slab", "program": "dft", "known_error": "In our r²SCAN tests, work functions were 0.2 eV too low on average and up to 0.7 (37 faces of 16 crystals), and five elements' mean surface energies within 21% of measurement; compounds' are untested."}, "notes": ["The surface stress is rough: in our test on one face of a metal, it went from 0.8 to 1.9 N/m with the mesh and the thickness.", "The cut leaves half of one plane on each side, and a face that ends in a whole plane can have very different values.", "The cut breaks 17.4 La–Ru (3.27 Å), 17.4 La–Si (3.31 Å), 8.7 Ru–Ru (2.99 Å) and 8.7 Ru–Si (2.38 Å) bonds per nm², for the two new faces together.", "The slab is bare and stoichiometric. A learned potential (PET-OMat) chose its cut and starting positions, from which r²SCAN relaxed it. A reconstruction may have been missed, and no other thickness was tried."], "structure": {"cell": {"a": 4.228, "c": 10}, "sites": [["La", "2a", 0, 0, 0], ["Ru", "4d", 0, 0.5, 0.25], ["Si", "4e", 0, 0, 0.3583]], "relaxed_in": "r²SCAN", "starting_structure": "a calculated one from the Materials Project", "slab": {"atoms": 40, "thickness_A": 15.6, "surface_cell": {"a": 5.83, "b": 8.35, "gamma": 109.3}}}, "values": {"surface_energy_J_per_m2": 2.19, "work_function_eV": 3.04, "tensile_surface_stress_averaged_over_directions_N_per_m": 1.7, "outer_atoms_move_out_from_slab_middle_A": {"La": -0.27}}, "ground_state": {"method": "r²SCAN", "program": "dft", "energy_above_hull_meV_per_atom": 0, "magnetic_order": "none"}, "notes_on_the_results": {"notes": ["Another cut of this face gives 2.11 J/m²."]}, "run_times": {"this_property": ["The learned potential PET-OMat, first guess at the structure, which DFT may not use (5 atoms): 12 s on 4 vCPUs (AMD EPYC).", "The learned potential PET-OMat, screening and relaxations of candidate slabs, 3 runs (at most 112 atoms): from 32 s (1 face) to 75 s (12 faces) on 16 vCPUs, summing to 2.4 min.", "r²SCAN relaxation in a fixed cell (15 atoms, 81 k-points, cell with vacuum, 5 steps): 36 s on 4 vCPUs (Intel Xeon 6975P-C).", "r²SCAN relaxation in a fixed cell, 4 runs (cell with vacuum): from 19 s (30 atoms, 49 k-points, 4 steps) to 60 s (40 atoms, 35 k-points, 6 steps) on 16 vCPUs (AMD EPYC), summing to 2.6 min.", "r²SCAN single point, 6 runs: from 13 s (5 atoms, 13×13×13 k-mesh) to 2.4 min (30 atoms, 100 k-points, cell with vacuum) on 4 vCPUs, summing to 6.0 min.", "r²SCAN single point, 4 runs: from 32 s (20 atoms, 169 k-points, cell with vacuum) to 1.9 min (40 atoms, 70 k-points, cell with vacuum) on 16 vCPUs (AMD EPYC), summing to 3.8 min.", "Together these used 2.8 vCPU-hours.", "These runs were for 5 cuts of its faces together."]}}